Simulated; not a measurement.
{"step": "CH2CHCHCH* → CHCHCHCH* + H*", "face": "Mo(110)", "about": "Part of a network of reactions for the thermal atomic layer deposition of Mo on itself. The slab was cut from the crystal at rev-vdW-DF2's lattice (a = 3.149 Å), and is 6.7 Å thick, with its lowest 50% of atoms held. In rev-vdW-DF2's tests of this slab with Cl, CO and an adatom, a finer k-mesh than the energies' moved an energy of adsorption by up to 0.03 eV (1.5%), a wider cell (where the site was the same) by 0.02 eV (0.8%), and more held layers by 0.02 eV (0.9%), where the percentages are of those energies' mean size. ", "method": "Plane-wave PAW DFT in our DFT code. rev-vdW-DF2 made the structures and vibrations, from starts that learned potentials proposed, and r²SCAN+rVV10, optB88-vdW and RPBE are single points on those structures. optB88-vdW is close kin to rev-vdW-DF2, so their agreement shows little, and RPBE has no dispersion, so it binds large fragments too weakly. A star marks what is adsorbed. Each fragment is alone in its cell on a clean face, where a film that grows is crowded and rough. Energies are electronic, with no zero-point energy unless they say so. The slab is Mo64, with its lowest 32 atoms held, in a cell of 1.12 nm² by 22.5 Å, with a dipole correction. Its k-mesh is 2×2 shifted for structures and 3×3 for energies, which are extrapolated from a Gaussian smearing of 0.2 eV. Each energy had a search for lower electronic states. rev-vdW-DF2's also tested for a magnet, and the other methods have spin only where it found one. Wavenumbers are with the slab held still, so by the reduced mass the stretch of a bond to one of its atoms is too low, by up to about half where that atom is much the lighter. Reactants and products are each at their lowest found, and apart, from runs that aren't among those timed here. Atoms count as bonded within 1.22 times the sum of their covalent radii plus 0.1 Å, and hollows of different stacking aren't told apart.", "search": "The learned potential PET-MAD began 18 scans and 40 guesses with the bonds half made, and refined the lowest, which it also tried at 24 other places. Another learned potential climbed from 32 copies of the lowest tops. DFT tried 2 of the lowest paths, and a lower one may exist. Moves between sites and conformers are taken to be faster than the step. One calculator jumped between all these structures, which is the likely cause of any warning on its trajectory's energy.", "known_errors": ["Against 15 barriers of small molecules on Ru, Rh, Ir and NiAl, derived from measurements (three are those of functionals that match molecular beams, one of them RPBE), the mean absolute error was 0.41 eV (46% of the mean size) in rev-vdW-DF2, 0.50 (55%) in r²SCAN+rVV10, 0.35 (39%) in optB88-vdW and 0.16 (18%) in RPBE. On average rev-vdW-DF2 put the 7 from the gas 0.56 eV (77%) too low, the 5 splittings on the surface 0.29 eV (31%) too low and the 3 recombinations 0.28 eV (22%) too high. In rev-vdW-DF2, 29 differences between them of over 0.2 eV (0.87 on average) were 58% off, and 86% had the right sign. So rev-vdW-DF2 missed our pass mark (0.2 eV and 25%, with differences under 50% off and 85% right in sign). RPBE met it. Trends between faces are barely tested. No measured case had a halogen, a precursor or a large ligand, or was on Mo or a silicide.", "A random 162 steps were searched again on PET-MAD alone, about three times as hard and from another seed. In rev-vdW-DF2 its top was over 0.1 eV lower (about 14% of a typical barrier) in 24, and that much higher in 11. Only 10 of the lower ones were converged saddles that lead to the products, and those were at most 0.5 eV lower.", "As a test of the program alone, VASP made r²SCAN+rVV10 single points on the same structures for 1099 steps of smaller fragments without spin. Its barriers differed from our DFT code's by a mean 0.004 eV (0.6% of their mean size), and by at most 0.03."], "outcome": "The top is a saddle that was converged on DFT's forces, with a negative curvature along its mode. DFT relaxations from its two sides gave the structures before and after it. Those could stop at 0.05 eV/Å, so either may be a shelf and no true minimum.", "top_above_the_reactants_eV": {"rev-vdW-DF2": 0.3, "r²SCAN+rVV10": 0.33, "optB88-vdW": 0.33, "RPBE": 0.33, "range": "0.03 eV, 9% of their mean size (0.03 eV without RPBE)"}, "reaction_energy_eV": {"rev-vdW-DF2": -0.62, "r²SCAN+rVV10": -0.67, "optB88-vdW": -0.59, "RPBE": -0.58, "range": "0.09 eV, 15% of their mean size (0.08 eV without RPBE)", "signs": "agree"}, "rates": {"about": "By transition-state theory, at kT/h over the highest in free energy of the top and the two sides, with no tunnelling, diffusion or count of equivalent paths. Where two fragments meet, a constant is per site, and is to be multiplied by both coverages. The adsorbate's atoms vibrate harmonically on a rigid slab, with imaginary modes and those under 50 cm⁻¹ raised to that, which understates the entropy of what is loosely bound.", "°C": [200, 300, 400], "forward": {"rev-vdW-DF2_zero_point_change_to_the_top_eV": -0.13, "rev-vdW-DF2_prefactor_over_the_top_at_300_°C_per_s": "9.6e+12", "log10_rate_constant_per_s": {"rev-vdW-DF2": [11.1, 11.5, 11.8], "r²SCAN+rVV10": [10.8, 11.3, 11.6], "optB88-vdW": [10.8, 11.2, 11.5], "RPBE": [10.8, 11.3, 11.6], "range": [0.3, 0.3, 0.3], "range_without_RPBE": [0.3, 0.3, 0.3]}}, "backward": {"rev-vdW-DF2_zero_point_change_to_the_top_eV": 0.0, "rev-vdW-DF2_prefactor_over_the_top_at_300_°C_per_s": "1.0e+13", "log10_rate_constant_per_s": {"rev-vdW-DF2": [3.2, 5.0, 6.2], "r²SCAN+rVV10": [2.4, 4.3, 5.6], "optB88-vdW": [3.1, 4.9, 6.1], "RPBE": [3.3, 5.1, 6.3], "range": [0.9, 0.8, 0.7], "range_without_RPBE": [0.8, 0.7, 0.6]}}}, "in_rev-vdW-DF2": {"apart": {"CH2CHCHCH*": "C to 3 Mo (×2); H to 1 Mo (×2); C to 1 Mo; C to 2 Mo", "CHCHCHCH*": "C to 3 Mo (×2); H to 1 Mo; C to 1 Mo; C to 2 Mo", "H*": "H to 3 Mo"}, "along_the_path": {"before": {"eV_against_the_top_on_the_structures_mesh": -0.3, "parting_C7–H9_Å": 1.15, "bonded": "C to 3 Mo (×2); H to 1 Mo (×2); C to 1 Mo; C to 2 Mo"}, "top": {"eV_against_the_top_on_the_structures_mesh": 0.0, "parting_C7–H9_Å": 1.54, "bonded": "C to 3 Mo (×2); H to 1 Mo (×2); C to 1 Mo; C to 2 Mo"}, "after": {"eV_against_the_top_on_the_structures_mesh": -0.92, "parting_C7–H9_Å": 3.25, "bonded": "C to 3 Mo (×2); H to 1 Mo; C to 1 Mo; C to 2 Mo; H to 3 Mo"}}, "at_the_top": {"bonds_to_the_slab_Å": {"C1–Mo(s)": [2.18, 2.22, 2.3], "H2–Mo(s)": [2.09], "C3–Mo(s)": [2.27], "C5–Mo(s)": [2.42, 2.65], "C7–Mo(s)": [2.25, 2.26, 2.3], "H9–Mo(s)": [1.8]}, "own_bonds_Å": {"C1–H2": 1.14, "C1–C3": 1.43, "C3–H4": 1.09, "C3–C5": 1.45, "C5–H6": 1.1, "C5–C7": 1.47, "C7–H8": 1.12}, "bader_charge_e": -1.51, "bader_charges_e": {"C1": -0.64, "H2": -0.0, "C3": -0.14, "H4": 0.05, "C5": -0.17, "H6": 0.04, "C7": -0.57, "H8": 0.04, "H9": -0.12}, "work_function_eV": {"clean": 4.84, "with_it": 4.33}, "d_band_centre_of_the_bonded_atoms_when_clean_eV": -0.21, "largest_move_of_a_slab_atom_Å": 0.21, "wavenumbers_cm-1": "1009i 158 237 266 282 379 414 444 487 571 630 703 752 790 875 912 1041 1083 1139 1210 1318 1351 1658 2553 2775 3003 3037", "structure_Å": "C1 0.00 0.00 1.56; H2 0.02 -1.03 2.04; C3 0.73 0.97 2.31; H4 1.44 0.69 3.10; C5 0.36 2.35 2.16; H6 0.82 3.06 2.86; C7 -0.97 2.66 1.60; H8 -1.59 3.34 2.24; H9 -2.01 1.53 1.73; Mo(s) -0.34 -1.54 0.04; Mo(s) -1.37 1.00 0.13; Mo(s) 1.53 1.02 0.19; Mo(s) 0.49 3.53 0.04; Mo(s) -2.22 3.68 0.01"}}, "run_times": ["a search for a fragment's poses with the learned potential PET-MAD (73 atoms): 262 s on 16 vCPUs (AMD EPYC).", "a search for a step's saddles with the learned potential PET-MAD (73 atoms): 377 s on 16 vCPUs (AMD EPYC).", "rev-vdW-DF2 search for a saddle and its ends in our DFT code, with the learned potential PET-MAD choosing the steps (73 atoms): 511 s on 16 vCPUs (AMD EPYC).", "rev-vdW-DF2 relaxation of a slab in our DFT code (64 atoms): 29 s on 16 vCPUs (AMD EPYC).", "rev-vdW-DF2 single point on a slab in our DFT code, with a search for lower electronic states, 3 runs (64 to 73 atoms): 19 to 242 s each on 16 vCPUs (AMD EPYC).", "r²SCAN+rVV10 single point on a slab in our DFT code, with a search for lower electronic states, 2 runs (64 to 73 atoms): 123 to 134 s each on 16 vCPUs (AMD EPYC).", "optB88-vdW single point on a slab in our DFT code, with a search for lower electronic states, 2 runs (64 to 73 atoms): 37 to 71 s each on 16 vCPUs (AMD EPYC).", "RPBE single point on a slab in our DFT code, with a search for lower electronic states, 2 runs (64 to 73 atoms): 32 to 39 s each on 16 vCPUs (AMD EPYC).", "searches for saddles and their ends with a learned potential, and not DFT (73 atoms): 16 s on one shared H100.", "rev-vdW-DF2 force constants of an adsorbate by finite differences in our DFT code, 2 runs (73 atoms): 355 to 392 s each on 16 vCPUs (AMD EPYC)."]}